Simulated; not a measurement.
{"formula": "TaSi2", "space_group": "P6_222", "property": "relaxed structure and formation energy", "method": {"name": "r²SCAN", "program": "dft", "known_error": "On alloys and other crystals with few anions or none in our tests, it missed measured formation enthalpies by 0.05 eV per atom and volumes by 1.5% on average."}, "notes": ["A learned potential took the relaxation's first steps, and DFT finished it. No distortion of lower symmetry was looked for, except any that an order of spins or orbitals brings, so the crystal may be unstable against one.", "The values with spin–orbit coupling rest on a further run, with no atom moved. All the others leave it out.", "The hull is built from a list of measured and predicted phases of these elements, in the same method. Most of those were relaxed by a learned potential and then loosely by DFT, which in a few left the potential's cell as it was.", "In our tests the cohesive energies of 22 transition metals missed by 0.4 eV per atom on average, and a compound carries its elements' errors in proportion.", "The states at the Fermi level are averaged over about 0.1 eV.", "The formation energy is relative to bcc Ta and diamond Si.", "Our list of phases has no other structure of this formula, so none was compared."], "values": {"formation_energy_eV_per_atom": -0.46, "energy_above_hull_meV_per_atom": 0, "cohesive_energy_eV_per_atom": 6.22, "band_gap_eV": 0.0, "states_at_fermi_level_per_eV_per_atom": 0.31, "unenhanced_sommerfeld_coefficient_mJ_per_K2_per_mol_of_atoms": 0.74, "density_g_per_cm3": 9.11, "volume_Å3_per_atom": 14.41, "magnetic_order": "none", "formation_energy_with_spin_orbit_eV_per_atom": -0.457, "band_gap_with_spin_orbit_eV": 0.0, "states_at_fermi_level_with_spin_orbit_per_eV_per_atom": 0.31, "dimensions_of_bonding": 3, "is_polar": false, "nearest_neighbours_Å": {"Si–Si": 2.55, "Ta–Si": 2.6}, "neighbours": {"Ta": "10 Si (4 at 2.60, 4 at 2.73 and 2 at 2.83 Å) and 4 Ta at 3.24 Å", "Si": "5 Si (2 at 2.55, 1 at 2.62 and 2 at 2.83 Å) and 5 Ta (2 at 2.60, 2 at 2.73 and 1 at 2.83 Å)"}, "lowest_mixture_of_other_formulas": [{"formula": "Ta5Si3", "space_group": "I4/mcm", "share_of_atoms": 0.533, "formation_energy_eV_per_atom": -0.669, "structure_is_from": "the Materials Project"}, {"formula": "Si", "share_of_atoms": 0.467}], "energy_above_that_mixture_meV_per_atom": -104}, "measured": ["Measured at an unlisted temperature: a = 4.780 Å and c = 6.564 Å (Nowotny et al., Monatshefte für Chemie 84, 1, 1953; COD 1538769). The relaxed volume is 0.1% smaller. Only the cell is compared, since that entry's coordinates are uncertain.", "Measured: Sommerfeld coefficient 1.07 mJ/(K²·mol of atoms) (low-temperature specific heat).", "Measured: band gap 0 eV (a metal, no gap).", "Measured: density 9.2 g/cm³.", "Measured: density 9.1 g/cm³ (ceramic, 298 K).", "Measured: formation enthalpy -119.3 kJ/mol (hexagonal).", "Measured: formation enthalpy -119.2 kJ/mol (298 K).", "Measured: formation enthalpy -119.3 kJ/mol (298 K).", "Measured: volume 14.47 Å³/atom (diffraction)."], "structure": {"cell": {"a": 4.78, "c": 6.555}, "sites": [["Ta", "3c", 0.5, 0, 0], ["Si", "6i", 0.1583, 0.3166, 0]], "relaxed_in": "r²SCAN", "before_relaxation": {"source": "a calculated one from the Materials Project", "space_group": "P6_222", "cell": {"a": 4.769, "c": 6.521}, "sites": [["Ta", "3c", 0.5, 0, 0], ["Si", "6i", 0.1586, 0.3172, 0]]}}, "notes_on_the_results": {"notes": ["The relaxed crystal is itself among the listed phases, one from the Materials Project, and the Materials Project or the COD lists a sample in its space group.", "No lower state came from starting with parallel spins."]}, "run_times": {"relaxation_and_ground_state": ["r²SCAN single point, 5 runs (9 atoms): from 5 s (384 k-points, light settings) to 27 s (384 k-points, spin-polarised, light settings) on 4 vCPUs (AMD EPYC), summing to 64 s.", "r²SCAN relaxation (9 atoms, 384 k-points, 5 steps): 24 s on 4 vCPUs (AMD EPYC).", "r²SCAN single point with band energies (9 atoms, 384 k-points, bands at 152 k-points): 22 s on 4 vCPUs (AMD EPYC).", "r²SCAN single point with density of states (9 atoms, 180 k-points, 1,440-point k-mesh for the density of states): 8 s on 4 vCPUs (AMD EPYC).", "r²SCAN+SOC single point with density of states (9 atoms, 180 k-points, 1,440-point k-mesh for the density of states): 19 s on 16 vCPUs (AMD EPYC).", "Together these used 13 vCPU-minutes."]}}